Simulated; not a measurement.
{"formula": "FeSe2", "space_group": "Pnnm", "property": "point defect", "of": {"defect": "As on Se's site"}, "method": {"name": "DD-RSH-CAM supercell at one k-point, with the atoms held where r²SCAN left them after a search in PBEsol, and corrected for its size", "program": "VASP 6.6.1, with our DFT code for the band gap and the permittivities, and pydefect 0.10.1 for the correction", "known_error": "Four deep acceptors' levels were 0.4 to 1.2 eV deeper than measured."}, "notes": ["Charges from +1 to −1 were calculated, in a supercell of 48 atoms whose images lie 9.6 Å apart. There, at one mean-value k-point, away from Γ, VASP relaxed nine defect structures with PBEsol, and then, with r²SCAN, the best at each charge that the defect held. A relaxation stops, often at its first step in the second functional, once it is predicted to gain under 4 meV more in the first or 8 meV in the second, and that gain is counted. One that runs out of steps may have up to 50 meV left. The size correction (after Kumagai and Oba) uses a static permittivity of 18 to 27 by axis.", "VASP then ran DD-RSH-CAM on three of the defect's structures and on the perfect cell, with the atoms held. Those are the states that were stable in r²SCAN or might become so, and the hybrid hasn't tested any other charge. The valence-band top is the perfect cell's highest level, moved by r²SCAN's step from its k-point to the true top, and the gap of 1.4 eV is DD-RSH-CAM's by our DFT code. DD-RSH-CAM's share of exact exchange falls from 100% at short range to 6% at long range, which is the inverse of the crystal's electronic permittivity, and is half way between at 0.3 Å. Where a band edge is made of d levels whose shell isn't full, DD-RSH-CAM's gap can be far too wide: by 1 to 3 eV in the monoxides from MnO to NiO (Liu et al., 2020, J. Phys.: Condens. Matter 32, 015502). In our tests it is 0.7 eV too wide in TiO₂, whose shell is empty, and in LiCoO₂, whose cobalt has no moment, it is 6.5 eV where HSE06 gives 4.2."], "caution": "Some of these results are doubtful; see the notes after them.", "values": {}, "structure": {"cell": {"a": 4.783, "b": 5.759, "c": 3.583}, "sites": [["Fe", "2a", 0, 0, 0], ["Se", "4g", 0.2133, 0.3697, 0]], "relaxed_in": "r²SCAN", "starting_structure": "a measured one from the Crystallography Open Database"}, "ground_state": {"method": "r²SCAN", "program": "our DFT code", "energy_above_hull_meV_per_atom": 21, "magnetic_order": "none"}, "notes_on_the_results": {"notes": ["Its levels in DD-RSH-CAM aren't settled, since not every run finished soundly.", "Counting from the valence-band top, the study from r²SCAN's energies, in HSE06's gap of 1.6 eV, has (+1/0) at 0.27 eV; (0/−1) at 0.64 eV. That puts (+1/0) 1.32 eV and (0/−1) 0.95 eV below HSE06's conduction-band bottom. Not all of that study's levels are settled.", "These further numbers aren't settled. By DD-RSH-CAM's own states, at +1 and −1, (+1/−1) lies 0.34 eV above the valence-band top.", "The remaining notes are on the crystal's structure and ground state.", "At its size, the gap in r²SCAN is typically 20 to 40% too narrow, by our tests, and can be under half the real one."]}, "run_times": {"this_property": ["Our DFT code, r²SCAN DFPT permittivity and Born charges with their ground state (6 atoms, 240 k-points, further k-points of its own for the field's response): 11 s on 16 vCPUs (AMD EPYC).", "Our DFT code, RPA@r²SCAN dielectric matrix at one q-point with its ground state (6 atoms, 8 k-points, 886 empty bands, 150 eV screening cutoff): 23 s on 4 vCPUs (AMD EPYC).", "Our DFT code, DD-RSH-CAM single point (6 atoms, 192 k-points): 56 s on 16 vCPUs (AMD EPYC).", "Our DFT code, DD-RSH-CAM's screened stand-in single point with band energies (6 atoms, 192 k-points, bands at 8 k-points): 2.6 min on 16 vCPUs (AMD EPYC).", "Our DFT code, r²SCAN single point (6 atoms, 90 k-points): 5 s on 4 vCPUs (AMD EPYC).", "Our DFT code, HSE06 single point with band energies (6 atoms, 192 k-points, bands at 8 k-points): 1.9 min on 16 vCPUs (AMD EPYC).", "Our DFT code, r²SCAN single point with band energies (6 atoms, 250 k-points, bands at 4 k-points): 8 s on 4 vCPUs (AMD EPYC).", "Our DFT code, r²SCAN DFPT Γ-point phonons, permittivity and Born charges with their ground state (6 atoms, 240 k-points, further k-points of its own for the field's response): 24 s on 16 vCPUs (AMD EPYC).", "pydefect, finite-size charge corrections, 10 runs: 2 s each on 4 vCPUs (AMD EPYC), summing to 20 s.", "Its runs, timed or not, include those on the perfect crystal, and the semilocal search for the defect's structures."]}}